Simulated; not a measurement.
{"property": "XPS core-level shifts at a defect", "host": "hexagonal La₂O₃", "formula": "La2O3", "space_group": "P-3m1", "defect": "Hf on a site of La next to Hf on a site of La", "symbol": "Hf_La–Hf_La(+2)", "charge": 2, "series": ["Core-level shifts of Hf in hexagonal La₂O₃", "Core-level shifts of the host's atoms around a guest on a site of La next to Hf on a site of La in hexagonal La₂O₃"], "method": "Every value is calculated by DFT, and not measured, in the plane-wave PAW program VASP 6.6.1. The cell has 120 sites, on a lattice from r²SCAN in our DFT code, with one mean-value k-point, a cutoff of 410 eV and the PAW files Hf_sv_GW, La and O. The start is the lowest state of this charge in an earlier search of many sites, shapes and spins, in r²SCAN and HSE06. Its relaxation is in the meta-GGA r²SCAN, as a closed shell. That state's bonds, charges and core levels are used to choose at most three atoms, within 5.5 Å of the defect. On that structure, r²SCAN, the screened hybrid HSE06 and the GGA PBEsol give each one's binding energy as the difference of two total energies (ΔSCF), without and with a whole core hole. Its electron leaves the cell, the valence electrons relax, and the atoms and the other core electrons are held. The hole has no spin, and there is no spin–orbit coupling. Such an energy holds a constant of the PAW file, so only its shift is given, from a reference in the same supercell. Our own code aligns each cell with the perfect one by its far atoms' core levels, and takes out the potential of a charged defect's images, as Kumagai and Oba's point charges (Phys. Rev. B 89, 195205) in the crystal's calculated static permittivity. Bader charges are from critic2, with the smooth valence density summed in the whole density's basins, so they can differ from all-electron ones. The warm-ups start from neutral atoms' density, which in a charged cell draws a harmless warning from VASP's mixer (BRMIX).", "definitions": "A positive shift is to a higher binding energy. It's that between two peaks of one sample, with one Fermi level, in the limit of few defects. A defect that moves the Fermi level also moves all the peaks together, which isn't counted. A charged defect's own potential is counted, with no screening by free carriers or by a nearby defect of the other sign. The initial-state part is from the Kohn–Sham core level in the ground state, and the screening part is the rest, which is negative where the electrons screen the hole better than at the reference. The final state is the one that an SCF with a closed shell reached, and there are no satellites, widths or intensities. Few atoms lie beside a dilute defect, so a shift doesn't show that its peak could be seen. A small v is a vacancy.", "lab_check": "This method missed its lab check, whose mark was a mean miss of 25%. On 36 shifts of a host's atom with one or two known bonds changed, r²SCAN's mean miss was 0.63 eV, or 56% of the measured shifts' mean size (59% in HSE06 and 52% in PBEsol). Of the 34 that were measured at 0.3 eV or more, it gave 33 the right sign and 1 almost no shift, but it gave the smaller shift of Si–H in silicon the wrong sign. All are lines of O, C, Si, Ge or As, so no metal's line was checked, and none was measured at a lone defect in a bulk crystal. They are of the same bond at a surface, at an interface or in a film, where its strain, screening and charge differ. Our shift was too large in 13 of the 14 where our defect was charged (mostly O–H), and too small in 15 of the 22 where it was neutral. On 6 shifts between two forms of a guest, mostly in heavily doped or implanted samples, r²SCAN's mean miss was 2.55 eV (89%), with every sign right. Most of that miss is from two shifts in SiO₂ between forms of opposite charge, which it made about 2.5 times too large.", "known_error": "In our tests in r²SCAN, a cell about twice as large moved 35 shifts at 16 charged defects by a mean 0.02 eV (1.5% of their mean size) and at most 0.08, and 12 shifts at 6 neutral ones by a mean 0.04 eV (6%) and at most 0.15, at a deep defect in silicon. A cutoff of 600 eV with harder PAW files for the light elements moved 20 shifts by a mean 0.01 eV (0.7%). Like atoms' core levels in the perfect cells differ by up to 0.04 eV, and mostly by under 0.01, so a shift of under 0.1 eV means little. Searching 61 defects again, with three times the random moves, found a lower state at 7 of their 183 stable charges (4%).", "notes": ["In our tests on a few gas molecules, this PAW file for Hf, with its frozen core, made Hf 4f shifts from the HfO₂ molecule's line about 0.3 eV (19%) larger than all-electron ΔSCF's in PySCF."], "lines": [{"line": "Hf 4f", "atom": "Hf3", "which": "the defect's own Hf", "neighbours_in_r²SCAN": "6 O at 2.07 to 2.22 Å", "Bader_charge_in_r²SCAN_e": 2.59, "against": "the line of Hf_La(+1) in the same crystal", "shift_eV": {"r²SCAN": 0.09, "HSE06": 0.1, "PBEsol": 0.09}, "agreement_between_methods": "The three methods agree that it's within 0.1 eV of zero. They span 0.01 eV.", "parts_in_r²SCAN_eV": {"initial_state": 0.07, "screening": 0.02}, "alignment_and_images_included_in_r²SCAN_eV": 0.05, "reference_sites_in_r²SCAN": [{"neighbours": "6 O at 2.11 to 2.17 Å", "Bader_charge_e": 2.59}]}, {"line": "O 1s", "atom": "O13", "which": "the O whose bonds the defect changes most, or one of several such, which is on or near a site of its own, 2.2 Å from the nearest part of the defect", "neighbours_in_r²SCAN": "2 Hf at 2.22 Å, 4 La at 2.66 to 3.25 Å and 3 O at 2.83 to 2.87 Å", "Bader_charge_in_r²SCAN_e": -1.41, "against": "the line of O on the same kind of site in the perfect crystal", "shift_eV": {"r²SCAN": 0.96, "HSE06": 0.98, "PBEsol": 0.88}, "shift_from_the_mean_line_of_all_its_sites_eV": {"r²SCAN": 0.7, "HSE06": 0.72, "PBEsol": 0.62}, "agreement_between_methods": "The three methods agree on the sign. They span 0.10 eV, or 11% of their mean size.", "parts_in_r²SCAN_eV": {"initial_state": 0.72, "screening": 0.24}, "alignment_and_images_included_in_r²SCAN_eV": 0.08, "reference_sites_in_r²SCAN": [{"is_this_atom's": true, "share": 0.33, "neighbours": "6 La at 2.73 Å", "Bader_charge_e": -1.44, "shift_from_the_mean_eV": -0.26}, {"share": 0.67, "neighbours": "4 La at 2.37 to 2.45 Å", "Bader_charge_e": -1.36, "shift_from_the_mean_eV": 0.13}]}], "structure_in_r²SCAN": {"shape": "One O lies between the sites, with 4 La at 2.31 to 2.57 Å and 3 O at 2.87 to 2.90 Å. One O lies between the sites, with 4 La at 2.31 to 2.57 Å and 3 O at 2.87 to 2.90 Å. One Hf lies on a 7-fold site of La, with 6 O at 2.07 to 2.22 Å. One Hf lies on a 7-fold site of La, with 6 O at 2.07 to 2.22 Å. A 4-fold site of O is empty, 1.07 Å from the O and 2.63 Å from the Hf. A 4-fold site of O is empty, 1.07 Å from the O and 5.73 Å from the Hf. The empty site of O is of kind 2 of 2, which has 4 La at 2.37 to 2.45 Å in the perfect crystal. The empty site of O is of kind 2 of 2, which has 4 La at 2.37 to 2.45 Å in the perfect crystal.", "largest_force_eV_per_Å": 0.03, "triplet_above_the_closed_shell_at_this_structure_and_k_point_eV": 4.25, "nearest_and_most_shifted_atoms": {"columns": "atom, x, y and z (Å from the defect's middle), Bader charge (e), and initial-state shift (eV; Hf 4f, La 3d and O 1s) from its own site in the perfect crystal, or for one of the defect's own atoms from its reference", "rows": ["O1 0.996 -0.575 -5.027 -1.35 -0.12", "O2 -0.995 0.575 5.027 -1.35 -0.12", "Hf3 0.922 -0.547 -1.330 +2.59 +0.07", "Hf4 -0.922 0.547 1.330 +2.59 +0.07", "O5 -0.645 0.302 -2.385 -1.36 +0.32", "O6 0.647 -0.302 2.384 -1.36 +0.32", "O7 -0.888 2.432 2.205 -1.38 +0.39", "O8 0.889 -2.431 -2.205 -1.38 +0.39", "O9 -2.505 -0.443 2.251 -1.38 +0.43", "O10 2.505 0.444 -2.249 -1.38 +0.44", "O11 2.434 -1.373 -0.031 -1.41 +0.53", "O12 -2.434 1.373 0.031 -1.41 +0.53", "O13 -0.694 -1.233 0.027 -1.41 +0.72", "O14 0.694 1.235 -0.028 -1.41 +0.71", "La15 2.937 0.642 -4.708 +2.10 +0.23", "La16 -0.987 2.860 4.659 +2.10 +0.15"]}, "references": {"Hf_La(+1)": "One O lies between the sites, with 4 La at 2.30 to 2.57 Å and 3 O at 2.85 to 2.87 Å. One Hf lies on a 7-fold site of La, with 6 O at 2.11 to 2.17 Å. A 4-fold site of O is empty, 1.06 Å from the O and 2.64 Å from the Hf. Those two atoms are 3.70 Å apart. The empty site of O is of kind 2 of 2, which has 4 La at 2.37 to 2.45 Å in the perfect crystal."}, "primitive_cell_Å": ["3.9352 0.0000 0.0000", "-1.9676 3.4080 0.0000", "0.0000 0.0000 6.1270"], "supercell_matrix": [[2, 4, 0], [2, -2, 0], [-1, -2, -2]], "nearest_image_Å": 13.6}, "run_times": ["r²SCAN relaxation in VASP, with core levels and a triplet's single point, 2 runs (120 atoms): 3,078 to 3,326 s each on 16 vCPUs (AMD EPYC, Intel Xeon).", "r²SCAN relaxation of the perfect cell in VASP, with core levels (120 atoms): 1,021 s on 16 vCPUs (AMD EPYC).", "r²SCAN single point in VASP, and its Bader charges in critic2, 3 runs (120 atoms): 481 to 880 s each on 16 vCPUs (AMD EPYC, Intel Xeon).", "r²SCAN single points without a core hole and with each, in VASP, from a semilocal warm-up, 3 runs (120 atoms): 1,799 to 3,039 s each on 16 vCPUs (AMD EPYC, Intel Xeon).", "HSE06 single point without a core hole, in VASP, from a semilocal warm-up, 3 runs (120 atoms): 1,581 to 2,431 s each on 16 vCPUs (AMD EPYC, Intel Xeon).", "HSE06 single point with a core hole, in VASP, from a semilocal warm-up, 5 runs (120 atoms): 1,027 to 2,137 s each on 16 vCPUs (AMD EPYC, Intel Xeon).", "PBEsol single points without a core hole and with each, in VASP, from a semilocal warm-up, 3 runs (120 atoms): 527 to 1,007 s each on 16 vCPUs (AMD EPYC).", "PBEsol single point without a core hole, in VASP, from a semilocal warm-up (120 atoms): 292 s on 16 vCPUs (AMD EPYC)."]}